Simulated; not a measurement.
{"formula": "SrO3", "space_group": "Aea2", "property": "point defect", "of": {"defect": "S on O's site", "site": ["O", "4a", 0, 0, 0.4729]}, "method": {"name": "r²SCAN supercell at one k-point, searched from several starting structures in PBEsol, corrected for its size, and set against HSE06's band edges", "program": "VASP 6.6.1, with our DFT code for the band edges and the permittivity, and pydefect 0.10.1 for the correction", "known_error": "This sort of defect wasn't checked systematically, but donors' levels deeper than 0.1 eV were 0.4 eV from measured ones on average, and anion vacancies' 0.6 eV; formation energies were 0.5 eV off for Schottky and Frenkel pairs, nearly all in halides, and a like calculation of neutral oxygen vacancies was 0.8 eV off."}, "notes": ["An electron that might trap itself beside it wasn't sought. Only the nearest neighbours are listed, so longer bonds may be left out.", "The remaining notes are on the crystal's structure and ground state.", "The gap in r²SCAN is typically 20 to 30% too narrow, by our tests."], "caution": "Some of these results are doubtful; see the notes after them.", "values": {"stable_charges": null, "transition_levels": null, "formation_energy_with_fermi_level_at_valence_band_top_eV": null, "formation_energy_with_fermi_level_in_mid_gap_eV": null}, "structure": {"cell": {"a": 5.862, "b": 6.533, "c": 5.952}, "sites": [["Sr", "4a", 0, 0, 0], ["O", "4a", 0, 0, 0.4729], ["O", "8b", 0.1199, 0.1432, 0.6168]], "relaxed_in": "r²SCAN", "starting_structure": "a calculated one, made by putting other elements into a structure from the Materials Project or the Crystallography Open Database and relaxing it with the learned potential PET-OMat"}, "ground_state": {"method": "r²SCAN", "program": "our DFT code", "energy_above_hull_meV_per_atom": 71, "magnetic_order": "none"}, "notes_on_the_results": {"notes": ["Charges from +2 to −2 were calculated, in a supercell of 64 atoms whose images lie 10.6 Å apart. There, at one mean-value k-point, away from Γ, VASP relaxed 18 defect structures with PBEsol, and then, with r²SCAN, the best at each charge that the defect held. A relaxation stops, often at its first step in the second functional, once it is predicted to gain under 4 meV more in the first or 8 meV in the second, and that gain is counted. One that runs out of steps may have up to 50 meV left. The size correction (after Kumagai and Oba) uses a static permittivity of 6.2 to 13.3 by axis. Of two sites it is on the one that is lowest at a charge of 0, by 3.09 eV in PBEsol. Its other charges were started only there, and on another site its levels may differ.", "The band edges are HSE06's, by our DFT code, 4.5 eV apart. Aligned by the mean electrostatic potential, HSE06's valence-band top lies 0.91 eV below r²SCAN's, and its conduction-band bottom 0.73 eV above r²SCAN's, whose gap is 2.84 eV with the supercell's settings. Unless it is said below, a deep level stays put while those edges move, so its depth changes by that edge's shift.", "The defect's levels aren't settled, since at a charge of −2 the whole cell rearranged. Started from the same rearrangement, the perfect supercell gains nothing that matters in PBEsol, so the rearrangement is the defect's own, and reaches too far for this cell.", "The study goes on without counting those runs of the defect, so none of the numbers below is settled. As the Fermi level rises through the gap, the defect's charge goes from +2 to +1, then 0, then −2. (+2/+1) lies 0.18 eV above the valence-band top and 4.30 eV below the conduction-band bottom. (+1/0) lies 1.11 eV above the valence-band top and 3.37 eV below the conduction-band bottom. (0/−2) lies 1.84 eV above the valence-band top and 2.64 eV below the conduction-band bottom. It takes more than one electron at once, but there the charge −1 lies 0.02 eV higher, so near that a negative U isn't shown. But one of the defect's orbitals is on the border between those that move with their band edge and those that don't, which leaves its level (+2/+1) unsettled.", "At a charge of 0, it has 2 O at 1.60 Å, where O had 2 O at 1.45 Å. At a charge of +1, with one unpaired electron and 80% of the atoms' spin on one S and two O, it has 2 O at 1.52 Å, where O had 2 O at 1.45 Å. At a charge of +2, it has 2 O at 1.52 Å, where O had 2 O at 1.45 Å. At a charge of −2, it has 2 O at 1.61 Å, where O had 2 O at 1.45 Å, and one O atom has moved 1.0 Å towards the defect's site.", "Formation energy, not settled: 5.50 eV with the Fermi level in mid-gap (5.00 eV at the valence-band top and 1.01 eV at the conduction-band bottom), with chemical potentials, counted from the elements at 0 K, of −8.24 eV for S and 0.00 eV for O, in equilibrium with solid SrO₂ from OQMD and solid SrSO₄ from the Materials Project. By these energies the crystal can't form from O₂ at 1000 K and 1 bar (−1.10 eV for O), so, of the growths that its competing phases allow, the one that needs the least of that gas is taken, whether or not it is the best. These energies put the crystal 64 meV per atom above its competing phases of other formulas, so it is taken as level with them, which narrows the chemical potentials' range or fixes them.", "At a charge of 0 the defect can capture an electron from the conduction-band bottom, which frees 2.62 eV. Its luminescence isn't settled, since with the atoms held the charge of −1 didn't stay on the defect, so these numbers are only for information. The atoms then move, by 7.6 amu^½ Å in mass-weighted distance, and give 2.36 eV to phonons, so the emission peaks at 0.26 eV. Of that relaxation, 0.23 eV is the correction for the cell's size, mostly for the ions' polarisation beyond it. The motion and its forces are only those within the cell. By the forces that set off that motion, the phonons' mean energy is 21 meV, and so the Huang–Rhys factor is 110. That makes the band 0.53 eV wide at half its height in the cold, and 0.85 eV at 300 K. The two states' parabolas cross 0.01 eV up, which is the classical barrier to capture without light. Any error in HSE06's gap passes into these energies. This capture is at the level (0/−1), 1.86 eV above the valence-band top and 2.62 eV below the conduction-band bottom. That isn't among the levels above, since the state at a charge of −1 misses being stable by 0.02 eV where it comes nearest. In that state, with one unpaired electron and 77% of the atoms' spin on three O, it has 2 O at 1.59 Å, where O had 2 O at 1.45 Å, and one O atom has moved 0.9 Å towards the defect's site.", "At a charge of −2 at least one starting structure didn't settle, or rearranged the whole cell, and is left out. That near the valence-band top, and at so high a charge, (+2/+1) may not lie in the gap at all, given the error of the correction for the cell's size.", "These further numbers aren't settled. Another state at a charge of −2 isn't counted, since the whole cell rearranged. If it is counted, then by r²SCAN's own states, at +2, +1, 0, −1 and −2, (0/−2) lies 1.59 eV above the valence-band top. The formation energy in mid-gap is then 4.98 eV, under the conditions of growth that favour the defect most."]}, "run_times": {"this_property": ["Our DFT code, r²SCAN single point (8 atoms, 96 k-points): 3 s on 4 vCPUs (AMD EPYC 9R45).", "Our DFT code, HSE06 single point (8 atoms, 108 k-points): 20 s on 16 vCPUs (AMD EPYC).", "Our DFT code, r²SCAN single point with band energies (8 atoms, 245 k-points, bands at 4 k-points): 8 s on 4 vCPUs (Intel Xeon 6975P-C).", "Our DFT code, r²SCAN DFPT Γ-point phonons, permittivity and Born charges with their ground state (8 atoms, 128 k-points, further k-points of its own for the field's response): 54 s on 4 vCPUs (Intel Xeon 6975P-C).", "pydefect, finite-size charge corrections, 21 runs: 2 to 3 s each on 4 vCPUs (AMD EPYC), summing to 49 s.", "Its runs, timed or not, include those on the perfect crystal, and any on an element, but not those behind its hull of competing phases."]}}